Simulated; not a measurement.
{"formula": "PrAuGe", "space_group": "P6_3mc", "property": "Seebeck coefficient against doping and temperature", "of": {"carriers": "holes"}, "method": {"name": "Boltzmann equation at a constant relaxation time, on HSE06's bands without spin–orbit coupling, as our own script fitted them to its levels and r²SCAN's", "program": "Our DFT code and BoltzTraP2 26.3.1", "known_error": "In our tests on five undoped semimetals at 300 K, it had the wrong sign in two, and missed the measured coefficients by 8 to 79 μV/K, while it gave another, Fe₂VAl, a false gap of about 1 eV. In later tests with our DFT code on ScAs and WSi₂, whose bands overlap by over 1 eV, it had the right signs, and missed their small coefficients by up to 7 μV/K. Our only test on a doped crystal whose bands overlap by over 0.1 eV in r²SCAN was Cu₃SbSe₄, which is really a semiconductor, and there it missed measured coefficients by up to 370 μV/K. Those tests were with spin–orbit coupling."}, "notes": ["Each mass is that of one parabolic band with as many holes and the same conductivity or Seebeck coefficient. Those are of the holes alone, and count the undoped crystal's own among them.", "The values without an axis are for grains of all orientations side by side.", "While one sign of carrier conducts, the coefficient depends on how the relaxation time changes with energy, and not on its length. The second set of values has scattering in proportion to the density of states, which in doped crystals missed measurements by more, nearly always falling short, and sometimes had the wrong sign. Among undoped semimetals it had the measured sign in CoSi, NbP, NbAs, TaAs and ScAs, but on r²SCAN's bands not in Fe₂VAl.", "Doping only moves the Fermi level in the static crystal's bands, which is crude at 10²¹ per cm³. Phonon drag and polarons are left out, and whether the crystal can be so doped or so heated isn't calculated.", "The remaining notes are on the crystal's structure and ground state.", "Pr is calculated as trivalent, with its 4f electrons held in the core, so their moment and levels are left out. Its PAW file is pslibrary's, regenerated with an added f projector that was set by agreement with VASP.", "The ground state's values with spin–orbit coupling are our DFT code's without it, plus the changes that VASP finds in r²SCAN, since our DFT code can't add it with our PAW files that hold 4f electrons in the core."], "caution": "Some of these results are doubtful; see the notes after them.", "structure": {"cell": {"a": 4.449, "c": 8.122}, "sites": [["Pr", "2a", 0, 0, 0], ["Au", "2b", "1/3", "2/3", 0.2361], ["Ge", "2b", "1/3", "2/3", 0.7729]], "relaxed_in": "r²SCAN", "starting_structure": "a calculated one from the Materials Project"}, "values": {"net_doping_per_cm3": [1e+18, 1e+19, 1e+20, 1e+21], "seebeck_coefficient_microvolt_per_K": {"300 K": [-10, -10, -9, 11], "600 K": [-13, -13, -11, 16], "900 K": [-12, -12, -10, 17]}, "seebeck_coefficient_with_scattering_by_density_of_states_microvolt_per_K": {"300 K": [63, 64, 70, 26], "600 K": [112, 111, 110, 39], "900 K": [99, 99, 95, 37]}, "seebeck_coefficient_by_axis_microvolt_per_K": {"a": {"300 K": [-6, -6, -6, 11], "600 K": [-5, -4, -3, 17], "900 K": [1, 1, 3, 20]}, "c": {"300 K": [-30, -30, -26, 12], "600 K": [-56, -56, -50, 10], "900 K": [-72, -72, -67, -5]}}, "conductivity_over_relaxation_time_1e18_per_ohm_m_s": {"300 K": [89, 89, 88, 94], "600 K": [93, 93, 92, 99], "900 K": [99, 99, 99, 110]}, "conductivity_over_relaxation_time_by_axis_1e18_per_ohm_m_s": {"a": {"300 K": [110, 110, 110, 120], "600 K": [120, 120, 120, 130], "900 K": [120, 120, 120, 130]}, "c": {"300 K": [40, 40, 39, 42], "600 K": [47, 47, 46, 44], "900 K": [55, 55, 53, 48]}}, "undoped_seebeck_coefficient_microvolt_per_K": {"300 K": -10, "600 K": -13, "900 K": -12}, "undoped_seebeck_coefficient_with_scattering_by_density_of_states_microvolt_per_K": {"300 K": 63, "600 K": 112, "900 K": 99}, "undoped_seebeck_coefficient_by_axis_microvolt_per_K": {"a": {"300 K": -6, "600 K": -5, "900 K": 1}, "c": {"300 K": -30, "600 K": -56, "900 K": -72}}, "undoped_conductivity_over_relaxation_time_1e18_per_ohm_m_s": {"300 K": 89, "600 K": 93, "900 K": 99}, "undoped_conductivity_over_relaxation_time_by_axis_1e18_per_ohm_m_s": {"a": {"300 K": 110, "600 K": 120, "900 K": 120}, "c": {"300 K": 40, "600 K": 47, "900 K": 55}}, "undoped_carriers_of_each_sign_per_cm3": {"300 K": 7e+20, "600 K": 7.5e+20, "900 K": 8.4e+20}, "fermi_level_below_the_valence_band_top_eV": {"300 K": [1.04, 1.04, 1.04, 1.18], "600 K": [1.06, 1.06, 1.07, 1.21], "900 K": [1.09, 1.09, 1.1, 1.24]}, "conductivity_mass_in_electron_masses": {"300 K": [0.28, 0.29, 0.29, 0.31], "600 K": [0.29, 0.29, 0.29, 0.31], "900 K": [0.3, 0.3, 0.3, 0.33]}, "seebeck_mass_in_electron_masses": {"300 K": [0.34, 0.35, 0.36, 0.45], "600 K": [0.37, 0.37, 0.38, 0.42], "900 K": [0.38, 0.38, 0.38, 0.39]}, "highest_power_factor_over_relaxation_time_1e10_W_per_m_K2_s": {"300 K": 1.2, "600 K": 2.6, "900 K": 2.9}, "doping_at_that_power_factor_per_cm3": {"300 K": 1e+21, "600 K": 1e+21, "900 K": 1e+21}, "seebeck_coefficient_at_that_power_factor_microvolt_per_K": {"300 K": 11, "600 K": 16, "900 K": 17}, "overlap_of_these_bands_eV": 1.13}, "ground_state": {"method": "r²SCAN", "program": "our DFT code", "energy_above_hull_meV_per_atom": 0, "magnetic_order_without_4f_moments": "none"}, "notes_on_the_results": {"notes": ["The bands are r²SCAN's, corrected by a fit to HSE06's own levels at 98 k-points. Near the edges the fit misses a point that is left out of it by about 11 meV, on average.", "The bands have an overlap of 1.13 eV, against an overlap of 0.98 eV in r²SCAN. A narrow gap or an overlap can change much with the method, and these results with it. The 4f electrons of Pr are held in the core. That leaves out their moments, which would scatter the carriers, and their levels, which may lie in the gap and trap them.", "Within 0.3 eV of their top, the valence bands have maxima at Γ (one valley).", "These bands leave out spin–orbit coupling, which our DFT code can't give with the PAW files that we made to hold 4f in the core. It would change the coefficient wherever it splits or moves a band's edge. In VASP's r²SCAN, the bands have an overlap of 0.96 eV with it, and an overlap of 0.88 eV without.", "BoltzTraP2 interpolated the bands from 715 k-points that symmetry leaves distinct, and misses further points in and around the overlap by about 11 meV.", "If the real crystal has a gap, even HSE06 may leave it too narrow or closed, since the structure was relaxed without one, which can move the bonds that set it.", "The undoped crystal's own electrons and holes change the coefficient by 10 μV/K or more up to 10²⁰ per cm³ at 300 K, up to 10²⁰ at 600 K and up to 10²¹ at 900 K, and the second set's often at heavier doping and lower temperature too. Those values, of which some even have their sign reversed, hang on the overlap, and on giving electrons and holes the same relaxation time.", "The undoped values hang on the overlap, and the coefficient above all on the assumption that electrons and holes have the same relaxation time. At 300, 600 and 900 K the two sets disagree even in its sign, so the bands alone don't settle it.", "The highest power factor is sought among the dopings of 10¹⁷ to 10²¹ per cm³ that give the coefficient the carriers' own sign, and leave the Fermi level within 0.5 eV of the overlap. At 300, 600 and 900 K it is still rising at one of those limits. At 300, 600 and 900 K its coefficient is under 100 μV/K in size, so the carriers' own conduction of heat would leave a poor thermoelectric."]}, "run_times": {"this_property": ["Our DFT code, r²SCAN single point with band energies, 8 runs (6 atoms, 405 k-points): from 10 s (bands at 10 k-points) to 31 s (bands at 241 k-points) on 4 vCPUs (AMD EPYC), summing to 2.4 min.", "Gaussian-process model of a hybrid's correction to the bands, 5 runs: 2 s each on 4 vCPUs (AMD EPYC), summing to 10 s.", "Our DFT code, HSE06 single point with band energies, 4 runs (6 atoms, 75 k-points, light settings): from 2.4 min (bands at 20 k-points) to 4.0 min (bands at 28 k-points) on 16 vCPUs (AMD EPYC), summing to 12 min.", "BoltzTraP2, band interpolation and Boltzmann transport (6 atoms, 12 bands, 715 irreducible k-points): 36 s on 4 vCPUs (AMD EPYC).", "BoltzTraP2, band interpolation and search for valleys (6 atoms, 12 bands, 715 irreducible k-points): 29 s on 4 vCPUs (AMD EPYC).", "Together these used 3.3 vCPU-hours."]}}